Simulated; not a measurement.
{"formula": "AlHTe", "space_group": "P1", "property": "relaxed structure and formation energy", "method": {"name": "r²SCAN+rVV10", "program": "dft", "known_error": "On layered crystals in our tests, it missed measured formation enthalpies by 0.08 eV per atom and volumes by 1.9% on average. Its competing phases and elements may have used any of our builds. Put on one zero, their energies agreed within 0.13 meV per atom in nine of ten, but about one magnetic run in fifty ended in another state."}, "notes": ["The values with spin–orbit coupling rest on a further run, with no atom moved. All the others leave it out.", "The hull is built from a list of measured and predicted phases of these elements, in the same method. Most of those were relaxed by a learned potential and then loosely by DFT, which in a few left the potential's cell as it was.", "The formation energy leaves out zero-point energy, which matters with so much hydrogen.", "A label such as Al1 counts that element's sites, in the structure's order.", "The formation energy is relative to fcc Al, H₂ molecules and trigonal Te.", "Our list of phases has no other structure of this formula, so none was compared.", "The gap in r²SCAN+rVV10 is typically 20 to 30% too narrow, by our tests.", "With spin–orbit coupling a gap in r²SCAN+rVV10 is usually too narrow, so it needn't be nearer the real one than the gap without."], "values": {"formation_energy_eV_per_atom": -0.279, "energy_above_hull_meV_per_atom": 48, "cohesive_energy_eV_per_atom": 3.14, "band_gap_eV": 1.89, "gap_is_direct": false, "least_direct_gap_eV": 2.68, "density_g_per_cm3": 3.29, "volume_Å3_per_atom": 26.19, "magnetic_order": "none", "formation_energy_with_spin_orbit_eV_per_atom": -0.273, "band_gap_with_spin_orbit_eV": 1.76, "least_direct_gap_with_spin_orbit_eV": 2.65, "dimensions_of_bonding": 2, "is_polar": true, "nearest_neighbours_Å": {"H–H": 0.74, "Al–Al": 2.56, "Al–Te": 2.67}, "neighbours": {"Al1": "1 Al at 2.56 Å and 3 Te at 2.67 Å [AlTe₃, with angles of 99°]", "Al2": "1 Al at 2.56 Å and 3 Te at 2.67 Å [AlTe₃, with angles of 99°]", "H1": "1 H at 0.74 Å", "H2": "1 H at 0.74 Å", "Te1": "3 Al at 2.67 Å", "Te2": "3 Al at 2.67 Å"}, "lowest_mixture_of_other_formulas": [{"formula": "Al2Te3", "space_group": "P2_1/c", "share_of_atoms": 0.556, "formation_energy_eV_per_atom": -0.526, "structure_is_from": "the Materials Project"}, {"formula": "AlH3", "space_group": "R-3c", "share_of_atoms": 0.444, "formation_energy_eV_per_atom": -0.079, "structure_is_from": "the Materials Project"}], "energy_above_that_mixture_meV_per_atom": 48}, "structure": {"cell": {"a": 4.078, "b": 4.078, "c": 10.909, "alpha": 90.22, "beta": 89.99, "gamma": 120}, "sites": [["Al", "1a", 0, 0, 0], ["Al", "1a", 0.0013, 0.0028, 0.2349], ["H", "1a", 0.0371, 0.0873, 0.6271], ["H", "1a", 0.9454, 0.8854, 0.6073], ["Te", "1a", 0.6661, 0.332, 0.8839], ["Te", "1a", 0.6687, 0.3376, 0.3511]], "relaxed_in": "r²SCAN+rVV10", "before_relaxation": {"source": "a calculated one from the Open Quantum Materials Database", "space_group": "P1", "cell": {"a": 4.087, "b": 4.091, "c": 11.532, "alpha": 90.74, "beta": 90.12, "gamma": 119.94}, "sites": [["Al", "1a", 0, 0, 0], ["Al", "1a", 0.0078, 0.0126, 0.2223], ["H", "1a", 0.052, 0.0679, 0.6304], ["H", "1a", 0.948, 0.9019, 0.5901], ["Te", "1a", 0.6629, 0.3274, 0.8881], ["Te", "1a", 0.6784, 0.3525, 0.3342]]}}, "notes_on_the_results": {"notes": ["DFT reaches this structure both by itself and after a learned potential has taken the relaxation's first steps. No distortion of lower symmetry was looked for, except any that an order of spins or orbitals brings, so the crystal may be unstable against one.", "The crystal's structure is within 0.1 Å of space group Cm.", "Through its 3 Te, each Al shares corners with 6 Al (Al–Te–Al 99°).", "The strongest bonds, judged by their lengths, form layers and separate H₂ groups, and the shortest contact between those is H–Te at 3.39 Å.", "No moments survive from a start with parallel spins.", "The band gap is indirect, from a point near k = (0.07, −0.07, 0) to a point near k = (0.33, −0.67, 0). The least direct gap lies at a point near k = (0.28, 0, 0.49). Here k is in the reciprocal axes of the conventional cell."]}, "run_times": {"relaxation_and_ground_state": ["The learned potential PET-MAD, first guess at the structure, which DFT may not use (6 atoms): 7 s on 4 vCPUs (AMD EPYC).", "r²SCAN+rVV10 single point, 3 runs (6 atoms): from 6 s (40 k-points) to 15 s (60 k-points, spin-polarised) on 4 vCPUs (Intel Xeon), summing to 36 s.", "r²SCAN+rVV10 relaxation, 2 runs (6 atoms): 14 s (270 k-points, 5 steps) and 21 s (60 k-points, 15 steps) on 16 vCPUs (Intel Xeon).", "r²SCAN+rVV10 relaxation (6 atoms, 40 k-points, 8 steps): 15 s on 4 vCPUs (Intel Xeon).", "r²SCAN+rVV10 single point with band energies (6 atoms, 72 k-points, bands at 216 k-points): 10 s on 16 vCPUs (Intel Xeon).", "r²SCAN+rVV10 single point with band energies, 2 runs (6 atoms, 72 k-points): 12 s (bands at 30 k-points) and 17 s (bands at 89 k-points) on 4 vCPUs (Intel Xeon).", "r²SCAN+rVV10+SOC single point with band energies, 2 runs (6 atoms, 40 k-points): 5 s (bands at 16 k-points) and 9 s (with a search for the band edges over many further k-points) on 16 vCPUs (Intel Xeon).", "Together these used 22 vCPU-minutes."]}}